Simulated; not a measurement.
{"formula": "TiSb(PO4)3", "space_group": "R3c", "property": "elastic stiffness", "method": {"name": "r²SCAN, from the stresses under small strains with the atoms relaxed, at 0 K", "program": "dft", "known_error": "In our tests of r²SCAN on semiconductors and insulators without moments, the bulk modulus was typically 6% from the measured one (167 crystals), and the shear modulus 4%, mostly too high (57)."}, "notes": ["The values leave out spin–orbit coupling.", "The remaining notes are on the crystal's structure and ground state.", "In a wide-gap oxide of Ti, V, Nb, Ta, Mo or W, the gap in r²SCAN is typically 0 to 15% below the measured edge of absorption, by our tests."], "caution": "Some of these results are doubtful; see the notes after them.", "structure": {"cell": {"a": 8.542, "c": 21.921}, "sites": [["Ti", "6a", 0, 0, 0.0019], ["Sb", "6a", 0, 0, 0.2169], ["P", "18b", 0.0498, 0.3804, 0.277], ["O", "18b", 0.0246, 0.1951, 0.555], ["O", "18b", 0.0323, 0.1926, 0.2715], ["O", "18b", 0.1679, 0.4568, 0.3351], ["O", "18b", 0.1623, 0.4682, 0.6204]], "relaxed_in": "r²SCAN", "starting_structure": "a calculated one from the Materials Project"}, "values": {"bulk_modulus_GPa": null, "shear_modulus_GPa": null, "young_modulus_GPa": null, "poisson_ratio": null, "elastically_stable": null, "elastic_constants_GPa": null, "density_g_per_cm3": 3.27}, "ground_state": {"method": "r²SCAN", "program": "dft", "energy_above_hull_meV_per_atom": 0, "magnetic_order": "none"}, "notes_on_the_results": {"notes": ["A strain of about 1% moves atoms by up to 0.22 Å, too far for the stresses to be taken as linear in it, so there are no reliable elastic constants. The crystal is very soft along that motion, or unstable. Atoms of the site O3, counting that element's sites in the structure's order, move furthest, one of them roughly along [021], under the strain ε₃ = −1%, ε₄ = +1.5% (x along a and y in the plane of a and b).", "A linear fit to the stresses all the same gives, in GPa, C₁₁ = 214, C₁₂ = 59.7, C₁₃ = 69.3, C₃₃ = 75.3, C₄₄ = 52.4, C₁₄ = −20.3 (atoms relaxed under strains of about 1%, x along a and y in the plane of a and b). Hill's mean of those gives a bulk modulus of 87.4 GPa and a shear modulus of 48.2 GPa. These numbers may be far off, and don't count as results."]}, "run_times": {"this_property": ["r²SCAN relaxation in a fixed cell for the elastic constants, 4 runs (34 atoms, 50 k-points): from 72 s (8 steps) to 95 s (12 steps) on 16 vCPUs (AMD EPYC), summing to 5.2 min."]}}